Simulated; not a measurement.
{"material": "amorphous SiO₂/largely crystalline HfO₂ with an oxide layer of 75% Mg and 25% Sr", "family": "dipole layers between amorphous silica and largely crystalline hafnia", "design": {"dopant": "Sr", "codopant": "Mg", "share": 75}, "added_cations_1e14_per_cm2": {"Mg": 5.44, "Sr": 1.81}, "method": "Learned potentials made this structure. NEP89 quenched the two films, and PET-MAD relaxed them, and then, with every mass set to 25 u, melted the middle of the stack at 5000 K, held it at 3200 K for 4.5 ps, cooled it to 1400 K in 9 ps and then to 100 K, and relaxed it. r²SCAN at 500 eV (PAW, Γ point, dipole correction) then relaxed it for up to 12 steps, towards 0.12 eV/Å. Atoms tagged 0 stayed where the potentials put them, and those tagged 2 moved as one body. The undoped stacks' and crystalline oxides' values were calculated beforehand in the DFT code, with the same PAW files. A threshold shift is the vacuum step of a blank, which is the same stack with a layer of HfO₂, less this stack's.", "check_against_measurements": "This method missed its check: for six elements, differences between mean shifts were 0.32 V off, where 0.25 was allowed and predicting no change gives 0.44. That supports a large change's direction, and not its size. The other quantities are unchecked. Measured with Sr alone, in other stacks: the most negative of five caps of unknown dose (Kirsch et al., Applied Physics Letters, 2008), whose shifts were 0.25 to 0.6 V in size (Sivasubramani et al., VLSI Symposium 2007).", "limits": "There is no silicon channel, gate metal or fixed charge, and the layer was put at the interface by hand. The potentials have no explicit long-range electrostatics. PET-MAD's energies favour large dipoles more than r²SCAN's do, so it probably exaggerates differences between layers. The slab's free faces can set its gap. The melt's height is fixed by an assumed volume for each oxide, which the added thickness mostly repeats.", "note": "This is one small glass. Its step scatters from glass to glass by 0.6 to 1.2 V, depending on the layer, so only the mean of many is a prediction. A state's shares are as the DFT code divides it among the atoms, and another division would give other shares.", "zero_of_the_shifts": "The blank only adds HfO₂ to HfO₂, which should shift nothing, yet its vacuum step lies 0.26 ± 0.05 V from that of the stack with no layer, for an unknown cause. So the zero of these shifts is unsure by about that much, and those from the blank were mostly more negative than the measured ones.", "threshold_shift_of_all_cells_V": {"mean": -0.595, "standard_error": 0.08, "cells": 128, "mean_from_the_stack_with_no_layer": -0.33}, "r2SCAN": {"vacuum_step_hafnia_less_silica_eV": -1.921, "slab_gap_eV": 3.475, "highest_filled_state_shares": {"O": 0.94, "Si": 0.04, "Hf": 0.01, "Mg": 0.01, "Sr": 0.0}, "lowest_empty_state_shares": {"O": 0.39, "Si": 0.0, "Hf": 0.61, "Mg": 0.0, "Sr": 0.0}, "threshold_shift_V": 0.092, "largest_force_left_eV_per_angstrom": 0.119, "dopants": {"Mg": {"effective_coordination_number": 3.97, "oxygen_bond_angstrom": 1.974, "share_of_its_oxygens_on_Si": 0.67, "share_of_its_oxygens_on_Hf": 0.57}, "Sr": {"effective_coordination_number": 5.55, "oxygen_bond_angstrom": 2.633, "share_of_its_oxygens_on_Si": 0.71, "share_of_its_oxygens_on_Hf": 0.5}}, "Si_O_Si_bridges": 38, "oxygens_on_one_Si": 20, "O_O_bonds": 0}, "structure_from_the_learned_potentials": {"cell_angstrom": [10.5, 10.5, 28.0], "elements": "O O Si O O Si O O O O Si Si O Si O O Si Si Si O Si O O O Si Si O O O O Si Si O O O O Si O O O O O Si O Si Si O Si O O O O Si O O O O O O O O Si O Si Si Si O O Si O O O O O Hf O O O O O O Hf Hf Hf Hf O Hf Hf O O O O O O O Hf O Hf O O O O O O Hf O Hf Hf O O Hf O Hf O O O O O Hf Hf Hf O O Hf O O O Hf O O O Hf Hf O O Hf O O O O Hf Hf O O Mg O O Mg O O O Mg O Mg O Mg Sr O Sr Mg", "tags": "1001110011011110011100101001010001101000000101000011000101100111111101012112212121111221111122222121122112221122212211111111222211122122121122221111111111111111", "positions_angstrom": [[10.173, 5.357, 10.259], [4.109, 6.675, 7.304], [1.584, 4.051, 7.827], [9.2, 10.345, 11.837], [8.72, 3.361, 9.501], [1.254, 5.649, 10.342], [2.352, 7.379, 5.551], [8.678, 5.124, 7.444], [2.46, 1.595, 9.914], [3.754, 4.793, 13.428], [1.629, 8.667, 6.272], [9.416, 4.018, 10.811], [1.33, 4.032, 16.165], [1.646, 8.687, 9.478], [6.874, 9.587, 13.005], [1.655, 8.47, 7.898], [7.398, 9.168, 8.36], [2.294, 5.338, 16.541], [7.846, 0.338, 12.585], [1.749, 5.291, 11.85], [3.836, 0.393, 6.129], [2.869, 3.189, 7.359], [8.209, 7.189, 13.975], [0.127, 3.354, 7.663], [3.254, 5.788, 12.324], [7.943, 5.652, 6.08], [7.91, 9.407, 5.26], [0.293, 9.43, 9.975], [6.96, 10.434, 7.44], [1.705, 7.175, 10.065], [5.672, 6.67, 7.724], [6.789, 10.482, 5.82], [5.194, 10.15, 5.579], [3.061, 9.535, 9.789], [2.319, 2.012, 13.326], [5.534, 3.272, 6.486], [9.342, 9.148, 10.739], [0.074, 8.82, 5.784], [6.182, 8.06, 8.42], [6.534, 6.389, 6.393], [7.602, 4.289, 5.208], [2.514, 9.981, 5.877], [3.943, 3.288, 6.13], [5.003, 0.881, 10.135], [9.007, 8.393, 5.986], [3.705, 1.259, 13.808], [3.984, 0.674, 7.735], [2.973, 6.073, 6.298], [8.116, 2.613, 7.111], [3.692, 1.853, 5.375], [4.111, 5.757, 10.884], [1.869, 4.484, 9.38], [9.042, 3.619, 7.959], [3.614, 4.779, 5.476], [7.008, 1.477, 5.175], [6.492, 6.294, 11.127], [8.846, 6.849, 5.434], [10.334, 2.942, 11.619], [8.357, 4.457, 11.92], [8.65, 8.45, 7.585], [5.913, 5.393, 8.692], [3.562, 0.623, 9.344], [8.384, 1.229, 13.836], [7.805, 4.144, 15.74], [5.603, 1.962, 11.247], [5.602, 5.18, 10.374], [9.265, 7.709, 11.326], [5.614, 3.536, 10.725], [7.038, 2.917, 5.945], [7.956, 9.492, 9.821], [1.665, 5.462, 7.049], [7.113, 1.455, 11.597], [0.583, 6.05, 22.819], [8.898, 4.21, 14.586], [0.166, 2.651, 17.427], [8.223, 7.791, 20.81], [5.503, 0.796, 21.005], [6.614, 7.831, 16.954], [8.268, 2.539, 22.764], [4.135, 9.509, 19.18], [0.578, 2.55, 22.824], [5.124, 2.491, 17.023], [2.922, 7.763, 18.686], [6.847, 8.326, 14.761], [5.516, 9.631, 17.494], [0.576, 9.552, 22.825], [6.975, 4.29, 22.391], [8.23, 7.816, 18.556], [9.492, 9.584, 19.102], [4.075, 0.623, 17.177], [5.069, 7.696, 14.475], [6.508, 1.215, 17.808], [8.223, 4.288, 20.806], [8.268, 9.536, 22.77], [5.502, 4.295, 21.001], [1.725, 7.801, 22.396], [0.253, 0.798, 21.008], [2.722, 0.877, 18.613], [2.973, 7.807, 20.809], [1.273, 1.002, 17.068], [8.896, 4.014, 17.053], [8.223, 0.787, 20.812], [5.502, 7.798, 21.003], [9.212, 2.536, 19.101], [5.528, 6.054, 17.39], [0.251, 7.8, 21.009], [4.387, 2.546, 21.291], [6.974, 7.791, 22.394], [4.114, 2.196, 15.135], [6.975, 9.465, 18.88], [1.723, 0.8, 22.399], [8.272, 6.035, 22.765], [9.638, 2.545, 21.293], [6.829, 2.836, 15.735], [5.826, 2.544, 22.819], [3.019, 9.552, 22.769], [4.205, 6.124, 19.129], [3.792, 4.644, 16.829], [7.977, 4.524, 18.806], [0.27, 9.632, 17.012], [3.132, 8.22, 14.657], [9.261, 0.852, 16.956], [6.541, 10.084, 15.774], [8.192, 0.661, 18.745], [2.974, 4.298, 20.805], [3.024, 6.05, 22.76], [3.021, 2.553, 22.767], [9.64, 6.044, 21.292], [1.868, 6.039, 17.948], [9.399, 8.107, 16.919], [4.052, 7.935, 17.011], [9.636, 9.547, 21.296], [6.972, 0.79, 22.396], [4.088, 2.487, 18.945], [5.83, 6.044, 22.815], [4.391, 6.047, 21.287], [9.331, 6.048, 19.147], [0.252, 4.295, 21.007], [1.536, 2.781, 18.781], [6.882, 6.257, 18.863], [1.728, 4.298, 22.394], [4.386, 9.548, 21.294], [5.825, 9.543, 22.822], [2.974, 0.804, 20.812], [2.795, 3.574, 14.498], [4.765, 1.629, 12.604], [6.897, 5.458, 15.974], [3.0, 4.257, 18.887], [6.128, 4.043, 18.037], [1.298, 8.854, 15.532], [1.652, 9.347, 18.442], [1.633, 2.282, 11.48], [2.243, 6.344, 15.3], [7.711, 1.096, 15.629], [3.104, 7.388, 12.784], [8.146, 6.402, 12.136], [5.146, 8.414, 11.417], [3.567, 10.15, 14.06], [10.106, 6.496, 15.145], [8.932, 2.99, 13.118]]}, "structure_after_r2SCAN": {"cell_angstrom": [10.5, 10.5, 28.0], "elements": "O O Si O O Si O O O O Si Si O Si O O Si Si Si O Si O O O Si Si O O O O Si Si O O O O Si O O O O O Si O Si Si O Si O O O O Si O O O O O O O O Si O Si Si Si O O Si O O O O O Hf O O O O O O Hf Hf Hf Hf O Hf Hf O O O O O O O Hf O Hf O O O O O O Hf O Hf Hf O O Hf O Hf O O O O O Hf Hf Hf O O Hf O O O Hf O O O Hf Hf O O Hf O O O O Hf Hf O O Mg O O Mg O O O Mg O Mg O Mg Sr O Sr Mg", "tags": "1001110011011110011100101001010001101000000101000011000101100111111101012112212121111221111122222121122112221122212211111111222211122122121122221111111111111111", "positions_angstrom": [[10.213, 5.422, 10.208], [4.109, 6.675, 7.304], [1.584, 4.051, 7.827], [9.317, 10.444, 11.729], [8.735, 3.381, 9.5], [1.296, 5.701, 10.321], [2.352, 7.379, 5.551], [8.678, 5.124, 7.444], [2.472, 1.627, 9.877], [3.88, 4.993, 13.366], [1.629, 8.667, 6.272], [9.458, 4.088, 10.759], [1.596, 4.252, 16.0], [1.685, 8.727, 9.461], [6.978, 9.749, 12.837], [1.655, 8.47, 7.898], [7.398, 9.168, 8.36], [2.537, 5.574, 16.377], [7.955, 0.489, 12.415], [1.8, 5.418, 11.851], [3.836, 0.393, 6.129], [2.869, 3.189, 7.359], [8.364, 7.389, 13.818], [0.127, 3.354, 7.663], [3.324, 5.945, 12.252], [7.943, 5.652, 6.08], [7.91, 9.407, 5.26], [0.336, 9.505, 9.897], [6.96, 10.434, 7.44], [1.751, 7.226, 10.058], [5.672, 6.67, 7.724], [6.789, 10.482, 5.82], [5.194, 10.15, 5.579], [3.097, 9.568, 9.777], [2.467, 2.141, 13.247], [5.534, 3.272, 6.486], [9.41, 9.206, 10.676], [0.074, 8.82, 5.784], [6.182, 8.06, 8.42], [6.534, 6.389, 6.393], [7.602, 4.289, 5.208], [2.514, 9.981, 5.877], [3.943, 3.288, 6.13], [5.024, 0.923, 10.103], [9.007, 8.393, 5.986], [3.879, 1.435, 13.727], [3.984, 0.674, 7.735], [2.973, 6.073, 6.298], [8.116, 2.613, 7.111], [3.692, 1.853, 5.375], [4.14, 5.842, 10.804], [1.894, 4.504, 9.382], [9.042, 3.619, 7.959], [3.614, 4.779, 5.476], [7.008, 1.477, 5.175], [6.527, 6.37, 11.082], [8.846, 6.849, 5.434], [10.415, 3.053, 11.572], [8.389, 4.536, 11.854], [8.65, 8.45, 7.585], [5.913, 5.393, 8.692], [3.577, 0.653, 9.33], [8.493, 1.388, 13.658], [8.11, 4.401, 15.565], [5.692, 2.042, 11.136], [5.633, 5.245, 10.35], [9.394, 7.771, 11.277], [5.65, 3.611, 10.661], [7.038, 2.917, 5.945], [7.964, 9.492, 9.82], [1.665, 5.462, 7.049], [7.217, 1.543, 11.392], [0.894, 6.319, 22.603], [9.229, 4.468, 14.433], [0.454, 2.899, 17.252], [8.534, 8.06, 20.594], [5.814, 1.065, 20.789], [6.852, 8.085, 16.77], [8.578, 2.808, 22.549], [4.427, 9.756, 18.979], [0.888, 2.819, 22.608], [5.406, 2.755, 16.822], [3.192, 8.014, 18.482], [7.019, 8.536, 14.572], [5.788, 9.883, 17.304], [0.887, 9.822, 22.61], [7.286, 4.56, 22.176], [8.5, 8.074, 18.338], [9.792, 9.856, 18.887], [4.359, 0.881, 16.998], [5.271, 7.827, 14.303], [6.812, 1.485, 17.579], [8.534, 4.558, 20.591], [8.578, 9.805, 22.555], [5.813, 4.565, 20.786], [2.036, 8.07, 22.18], [0.564, 1.067, 20.792], [3.009, 1.121, 18.413], [3.284, 8.076, 20.594], [1.553, 1.248, 16.888], [9.171, 4.229, 16.879], [8.534, 1.057, 20.596], [5.813, 8.068, 20.788], [9.529, 2.784, 18.911], [5.798, 6.299, 17.184], [0.561, 8.07, 20.794], [4.698, 2.816, 21.075], [7.284, 8.06, 22.179], [4.304, 2.426, 15.005], [7.276, 9.738, 18.666], [2.034, 1.07, 22.184], [8.583, 6.304, 22.549], [9.949, 2.814, 21.078], [7.109, 3.11, 15.514], [6.137, 2.813, 22.603], [3.33, 9.821, 22.554], [4.507, 6.402, 18.924], [4.047, 4.909, 16.653], [8.257, 4.802, 18.604], [0.529, 9.895, 16.84], [3.352, 8.409, 14.538], [9.534, 1.105, 16.743], [6.755, 10.32, 15.573], [8.482, 0.926, 18.534], [3.285, 4.568, 20.59], [3.335, 6.32, 22.544], [3.332, 2.823, 22.552], [9.951, 6.314, 21.077], [2.144, 6.275, 17.793], [9.64, 8.374, 16.706], [4.278, 8.203, 16.793], [9.947, 9.817, 21.081], [7.283, 1.06, 22.181], [4.39, 2.748, 18.749], [6.141, 6.314, 22.6], [4.702, 6.317, 21.072], [9.62, 6.316, 18.926], [0.563, 4.565, 20.792], [1.835, 3.025, 18.595], [7.166, 6.518, 18.656], [2.039, 4.567, 22.178], [4.697, 9.817, 21.079], [6.136, 9.813, 22.607], [3.284, 1.074, 20.597], [2.918, 3.73, 14.366], [4.942, 1.778, 12.542], [7.213, 5.714, 15.822], [3.298, 4.505, 18.683], [6.401, 4.307, 17.842], [1.509, 9.093, 15.36], [1.937, 9.597, 18.249], [1.689, 2.339, 11.436], [2.425, 6.597, 15.166], [7.929, 1.325, 15.481], [3.222, 7.556, 12.668], [8.211, 6.486, 12.038], [5.254, 8.53, 11.297], [3.785, 10.333, 13.984], [10.374, 6.845, 14.841], [9.062, 3.151, 13.063]]}, "run_times": ["melt and quench of 2 cells with the learned potential PET-MAD, 64 runs (160 atoms): 2,382 to 5,599 s each on 4 vCPUs (AMD EPYC, Intel Xeon).", "r²SCAN relaxation, 128 runs (160 atoms): 110 to 929 s each on 16 vCPUs (AMD EPYC, Intel Xeon).", "HSE06 single point, 4 runs (160 atoms): 426 to 671 s each on 16 vCPUs (AMD EPYC)."]}